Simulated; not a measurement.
{"formula": "In4SnTe7", "space_group": "Pmn2_1", "property": "Bader charges", "method": {"name": "r²SCAN+rVV10, with Bader's analysis of the density", "program": "our DFT code", "known_error": "In our tests on over 100 crystals, our DFT code's and VASP's mean charges of an element differed by 0.01 e in the median, and by about 0.3 e at most, in perchlorates, where our DFT code's match a calculation with all the electrons."}, "notes": ["A Bader charge is not an oxidation state: in a salt it's usually smaller, and in an alloy it also counts how the atoms share the space.", "Our own script averages the atoms' charges, and gives any maximum of the density on a bond between two like atoms of a non-metal or metalloid to those atoms.", "The values leave out spin–orbit coupling.", "The remaining notes are on the crystal's structure and ground state.", "Without spin–orbit coupling, a narrow gap in r²SCAN+rVV10 of a compound of Sb, Te, Hg or Tl can be too wide as well as too narrow."], "values": {"mean_charges_e": {"In": 0.8, "Sn": 0.68, "Te": -0.55}, "mean_basin_volumes_Å3": {"In": 24.0, "Sn": 37.1, "Te": 44.7}}, "structure": {"cell": {"a": 17.086, "b": 7.496, "c": 7.067}, "sites": [["In", "4b", 0.1246, 0.1599, 0], ["In", "4b", 0.2474, 0.6754, 0.0017], ["Sn", "2a", 0, 0.44, 0.5352], ["Te", "2a", 0, 0.3849, 0.1099], ["Te", "4b", 0.1124, 0.148, 0.5979], ["Te", "4b", 0.1126, 0.8205, 0.1426], ["Te", "4b", 0.2294, 0.6862, 0.6022]], "relaxed_in": "r²SCAN+rVV10", "starting_structure": "a calculated one from the Alexandria database"}, "ground_state": {"method": "r²SCAN+rVV10", "program": "our DFT code", "energy_above_hull_meV_per_atom": 37, "magnetic_order": "none"}, "run_times": {"this_property": ["Our DFT code, r²SCAN+rVV10 single point with Bader charges (24 atoms, 48 k-points): 60 s on 16 vCPUs (AMD EPYC)."]}}